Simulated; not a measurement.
{"formula": "Sc5Sn2Bi2", "space_group": "Cmce", "property": "electric field gradients and quadrupole couplings", "method": {"name": "r²SCAN", "program": "dft", "known_error": "In our tests on 74 crystals, none a known magnet or with a U, 83 quadrupole couplings lay typically 10% from the measured ones, but small ones can be far off, and in four salts with nearly degenerate d orbitals Fe's Mössbauer splittings were mostly 1.6 to 3 times too large."}, "notes": ["The gradients are for atoms at rest. Vzz is the tensor's principal value of largest size. A coupling is the size of eQVzz/h, for the isotope's tabulated quadrupole moment Q (Stone, IAEA, INDC(NDS)-0833, 2021, and for Bi arXiv:2503.19488). A site's number counts its element's sites in the structure's order. The gradients are calculated with harder PAW data than usual, which can change the gradients at elements other than Bi by about a tenth.", "Spin–orbit coupling is left out, which can move the gradients at and beside Sn and Bi. In our tests it moved some heavy elements' by next to nothing, and Bi's in Bi₂Se₃ by over half.", "The gradients are those of the magnetic state, whose order, uneven filling of the orbitals or slight distortion can give a site a gradient or an asymmetry that the structure's symmetry forbids. Where it makes a site's atoms differ, the largest is given. An NQR line leaves out the hyperfine field of that order, which would split it."], "caution": "Some of these results are doubtful; see the notes after them.", "values": {"sites": {"Sc1": {"Vzz_1e21_V_per_m2": 2.3, "asymmetry": 0.09, "isotope": "45Sc", "quadrupole_coupling_size_MHz": 12.2, "highest_NQR_line_MHz": 2.62}, "Sc2": {"Vzz_1e21_V_per_m2": -1.36, "asymmetry": 0.18, "isotope": "45Sc", "quadrupole_coupling_size_MHz": 7.25, "highest_NQR_line_MHz": 1.55}, "Sn": {"Vzz_1e21_V_per_m2": 10.1, "asymmetry": 0.09}, "Bi": {"Vzz_1e21_V_per_m2": -11.1, "asymmetry": 0.68, "Vzz_axis": "along a (towards a neighbouring Sc)", "isotope": "209Bi", "quadrupole_coupling_size_MHz": 114, "highest_NQR_line_MHz": 18.2}}}, "structure": {"cell": {"a": 14.697, "b": 7.789, "c": 7.796}, "sites": [["Sc", "4a", 0, 0, 0], ["Sc", "16g", 0.1306, 0.1608, 0.3382], ["Sn", "8f", 0, 0.141, 0.6397], ["Bi", "8d", 0.2041, 0, 0]], "relaxed_in": "r²SCAN", "starting_structure": "a calculated one from the Alexandria database"}, "ground_state": {"method": "r²SCAN", "program": "dft", "energy_above_hull_meV_per_atom": 1, "magnetic_order": "ferromagnetic"}, "notes_on_the_results": {"notes": ["By Löwdin's projections, Bi's p orbital along the axis of Vzz holds 1.36 electrons, and the two across it 1.34 each on average. These counts move charge from anions to cations, so they compare only between sites with like neighbours, and to about 0.03 electron. In our tests an imbalance of under 0.2 electron followed the gradient poorly.", "At Sc1, Sc2 and Sn, a coarser mesh of k-points may change the gradient by up to a quarter, or by 0.04 × 10²¹ V/m² where it is small.", "The remaining notes are on the crystal's structure and ground state.", "DFT often gives a metal weak moments that the real one lacks, so this one's may not be real."]}, "run_times": {"this_property": ["r²SCAN single point with electric field gradients, 2 runs (18 atoms, spin-polarised, 800 eV cutoff): 2.5 min (200 k-points) and 4.5 min (448 k-points) on 16 vCPUs (AMD EPYC).", "r²SCAN single point (18 atoms, 200 k-points, spin-polarised): 72 s on 16 vCPUs (AMD EPYC).", "Together these used 2.2 vCPU-hours."]}}